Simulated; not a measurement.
{"formula": "Sc7Hf", "space_group": "Fm-3m", "property": "orbital make-up of the electronic states", "method": {"name": "r²SCAN, with Löwdin's projections of the states", "program": "our DFT code", "known_error": "In our tests on 61 crystals, our DFT code and VASP agreed within 0.05 eV on a centre and 1 point on a share nine times in ten, but another choice of orbitals often changes a share by 10 to 60% of itself, and typically moves a centre by 0.1 eV, or by 0.3 for an early metal's d and 0.7 for a metal's p."}, "notes": ["Our DFT code projects the states on free atoms' orbitals, made orthogonal by Löwdin's method, and our own script averages over energy, so counts and shares are approximate.", "A shell's centre is the mean energy of the middle 80% of its filled states, over all its element's atoms, and its marks are the means around their 10% and 90% points. Its count includes its share of the bonds, so a formally empty shell has one too.", "Energies are from the Fermi level, and states are counted down to −17 eV. A shell may have gaps between its marks, so its centre is a mean and needn't be a level. Weight in a distant band can pull a mark far out, and the centre too.", "Densities of states are of both spins, and are converged to about 5%, except beside narrow peaks and in dips. Those at the Fermi level are averaged over about 0.1 eV, so beside a steep edge they take in its tail.", "The rest of the states lies in shells that aren't named, such as most elements' outer s, or in no orbital, as between the atoms. Most metals' empty p shells aren't projected on, so their neighbours' counts and shares take in part of that weight.", "The d shell of Sc is wide enough to take in part of the neighbours' states, so its weight in the filled states and at the Fermi level can be too high.", "These states are calculated without spin–orbit coupling, which would split Hf 5d."], "caution": "The crystal's structure or ground state is in some doubt; see the notes after the results.", "structure": {"cell": {"a": 9.228}, "sites": [["Sc", "4a", 0, 0, 0], ["Sc", "24d", 0, 0.25, 0.25], ["Hf", "4b", 0.5, 0.5, 0.5]], "relaxed_in": "r²SCAN", "starting_structure": "a calculated one from the Alexandria database"}, "values": {"filled_shells": {"Sc 3d": {"electrons_per_atom": 1.8, "centre_eV": -0.85, "lower_mark_eV": -2.1, "upper_mark_eV": -0.1}, "Hf 5d": {"electrons_per_atom": 3.2, "centre_eV": -0.92, "lower_mark_eV": -2.1, "upper_mark_eV": -0.2}}, "states_at_the_fermi_level_per_eV_per_atom": 1.54, "mean_states_per_eV_per_atom_in_ranges_from_the_fermi_level": {"−1.5 to 0 eV": 1.23, "−0.3 to 0 eV": 1.79, "0 to 0.3 eV": 1.51, "0 to 1.5 eV": 1.53}, "shares_at_the_fermi_level_percent": {"Sc 3d": 72, "Hf 5d": 13, "the rest": 16}, "states_at_the_fermi_level_per_eV_per_atom_of_its_element": {"Sc 3d": 1.26, "Hf 5d": 1.59}}, "ground_state": {"method": "r²SCAN", "program": "our DFT code", "energy_above_hull_meV_per_atom": 113, "magnetic_order": "ferromagnetic", "kind_of_order_is_decided_in_this_method": false}, "notes_on_the_results": {"notes": ["Within 1.5 eV of the Fermi level the density of states, per eV and atom and averaged over about 0.1 eV, is highest (1.89) at −0.30 eV. Within 1.5 eV of the Fermi level it is lowest (0.82) at −1.25 eV.", "The remaining notes are on the crystal's structure and ground state.", "The magnetic order is undecided, since the lowest states are too close to rank with confidence. DFT often gives a metal weak moments that the real one lacks, so this one's may not be real."]}, "run_times": {"this_property": ["Our DFT code, r²SCAN single point with density of states, 2 runs (8 atoms, 7×7×7 k-mesh, 13×13×13 k-mesh for the density of states, spin-polarised): 18 to 22 s each on 16 vCPUs (AMD EPYC)."]}}